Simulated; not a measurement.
{"material": "amorphous Zn₇₅In₁₆Al₉ oxide", "family": "amorphous oxide semiconductors", "design": {"base": "Zn", "second": "Al", "second_percent": 9, "third": "In", "third_percent": 16, "fourth": null, "fourth_percent": 0}, "nominal_atomic_percent": {"Al": 4.24, "In": 7.53, "O": 52.94, "Zn": 35.29}, "method": "One cell of this glass, which learned potentials quenched from the melt and DFT then relaxed. One cell's values scatter about the glass's. Springs kept the hot anions from pairing. So fast a quench leaves more disorder than a real glass has, and the composition may really crystallise or unmix. VASP then calculated the cells in r²SCAN+rVV10 at one k-point, without spin. A cell counts as relaxed if no force is over 0.15 eV/Å. A learned potential proposes how the ions follow a strain or a field, and directions in which it slides are pinned. That can leave one cell's modulus a fifth too high. The moduli are Voigt's averages, an upper bound. Neighbours are counted within 1.32 times the cation's usual distance to its three nearest anions, and their means are over the cations. The mean bond length averages each kind of bond's median. The formation energy is from the elements' crystals and molecules, whose runs had their own cutoff and k-meshes, with no correction. The electrons' responses are plain r²SCAN's. The spectrum is of independent electrons on a finer mesh, with the empty bands raised by HSE06's shift. Tauc's line is fitted where α is 30,000 to 200,000 per cm, and no gap is given where it ends well below the cells' lowest transitions. The index is at 633 nm, from ε∞ in a finite field, with that spectrum's dispersion.", "check_against_measurements": {"summary": "Against measurements on dense films and bulk glasses of oxides and oxynitrides, this method's mean error, and its root-mean-square error in a change, were: density 1% low and 5% (45 cases); Young's modulus 18% low and 21% (29 cases); index 1% high and 3% (34 cases); dielectric constant κ 3% low and 37% (76 cases); Tauc gap 13% low and 23% (31 cases, and 1 with no value). Over amorphous materials of all sorts, they were 1% high and 2% for 50 bond lengths, and 1% high and 13% for 53 coordination numbers. No formation energy or thermal conductivity was compared.", "properties": {"density": {"bar": "met", "least_change_taken_as_resolved": "12%"}, "Young's modulus": {"bar": "missed, with an error in a change of 21% (23% among films), against a bar of 11% and 64% for predicting no change", "least_change_taken_as_resolved": "26%"}, "refractive index": {"bar": "missed, with an error in a change of 4.1% among films, against a bar of 3.5% and 19% for predicting no change", "least_change_taken_as_resolved": "7%"}, "dielectric constant κ": {"bar": "missed, with an error in a change of 37% (45% among films), against a bar of 15% and 90% for predicting no change", "least_change_taken_as_resolved": "57%"}, "mean bond length": {"bar": "missed, with an error in a change of 2.7% among films, against a bar of 2% and 22% for predicting no change", "least_change_taken_as_resolved": "4%"}, "mean coordination number": {"bar": "missed, with an error in a change of 13% (15% among films), against a bar of 10% and 69% for predicting no change", "least_change_taken_as_resolved": "17%"}}}, "atoms_in_the_cell": {"Al": 5, "In": 7, "O": 54, "Zn": 36}, "density_g_per_cm3": 5.544, "youngs_modulus_gpa": 90.604, "mean_coordination": 4.312, "mean_bond_length_angstrom": 1.998, "formation_energy_ev_per_atom": -1.768, "bulk_modulus_gpa": 88.84, "shear_modulus_gpa": 34.061, "failures": [], "structure_from_the_learned_potential": {"cubic_cell_side_angstrom": 10.792, "positions_angstrom": {"Al": [[3.658, 10.272, 5.535], [7.11, 1.156, 9.705], [10.241, 4.004, 10.637], [1.747, 9.724, 2.911], [10.023, 1.176, 9.545]], "In": [[9.531, 10.068, 4.174], [5.602, 5.802, 6.812], [1.705, 1.873, 4.293], [8.232, 2.42, 4.725], [3.355, 7.907, 8.018], [4.819, 2.684, 4.161], [6.329, 5.487, 3.672]], "O": [[0.295, 0.633, 8.265], [7.494, 9.683, 3.814], [2.06, 4.959, 8.373], [4.911, 4.654, 4.989], [8.949, 3.92, 1.112], [0.509, 0.275, 5.196], [9.458, 2.835, 6.376], [5.541, 7.169, 8.553], [8.574, 7.11, 10.5], [5.617, 4.794, 0.063], [1.845, 3.483, 5.866], [5.306, 10.695, 2.435], [2.497, 10.749, 10.211], [1.091, 7.851, 7.703], [9.715, 2.914, 9.36], [3.079, 7.371, 9.996], [0.033, 5.58, 10.142], [2.753, 8.696, 1.847], [10.239, 8.319, 5.169], [2.077, 0.622, 2.486], [8.561, 0.073, 6.089], [0.107, 3.139, 3.574], [4.915, 7.319, 3.403], [2.158, 6.338, 3.989], [6.864, 2.428, 8.526], [4.794, 4.05, 7.644], [3.623, 2.202, 0.5], [5.223, 9.521, 5.557], [5.767, 0.03, 9.465], [0.23, 8.497, 10.681], [10.78, 5.99, 2.406], [2.847, 9.787, 7.06], [0.718, 3.188, 0.794], [10.469, 5.787, 5.857], [7.775, 6.604, 2.733], [7.116, 1.669, 0.572], [7.011, 6.754, 5.531], [2.759, 5.282, 1.121], [2.517, 9.3, 4.493], [3.68, 6.709, 6.404], [8.775, 1.169, 3.151], [8.808, 7.982, 7.812], [5.744, 3.666, 2.521], [7.971, 9.638, 0.937], [5.666, 7.999, 0.681], [0.043, 9.449, 2.633], [3.618, 1.685, 8.049], [8.545, 0.285, 9.157], [10.445, 0.825, 0.426], [6.303, 1.858, 5.451], [3.598, 1.149, 5.021], [8.088, 4.332, 4.154], [7.429, 5.129, 8.037], [2.977, 3.349, 3.25]], "Zn": [[8.562, 9.834, 7.694], [10.363, 7.775, 9.018], [2.17, 0.357, 8.28], [6.424, 8.241, 4.449], [10.258, 6.846, 0.741], [4.17, 3.923, 1.239], [2.125, 8.934, 10.743], [7.597, 7.7, 1.259], [5.37, 2.202, 7.216], [8.513, 3.546, 7.938], [9.924, 2.229, 1.928], [9.909, 9.781, 0.883], [7.533, 6.861, 8.938], [10.276, 1.102, 6.613], [6.024, 4.137, 9.147], [2.866, 6.798, 2.217], [2.928, 4.779, 4.853], [2.874, 3.458, 7.612], [1.624, 1.423, 0.586], [4.788, 8.873, 2.178], [0.986, 5.942, 7.239], [4.929, 6.59, 10.371], [3.936, 0.968, 1.892], [3.525, 7.584, 4.747], [1.326, 4.322, 2.304], [1.0, 9.14, 6.136], [8.889, 7.003, 6.054], [6.701, 10.711, 5.326], [2.006, 5.616, 10.14], [0.258, 6.867, 4.145], [7.024, 3.534, 1.028], [9.073, 5.121, 2.708], [7.24, 0.264, 2.101], [6.379, 9.46, 10.542], [4.17, 1.035, 9.845], [10.734, 3.975, 5.368]]}}, "structure_relaxed_by_dft": {"cubic_cell_side_angstrom": 10.757, "positions_angstrom": {"Al": [[3.643, 10.243, 5.522], [7.083, 1.137, 9.65], [10.204, 4.039, 10.572], [1.732, 9.69, 2.899], [9.991, 1.184, 9.518]], "In": [[9.493, 10.035, 4.154], [5.576, 5.779, 6.819], [1.701, 1.871, 4.271], [8.2, 2.389, 4.718], [3.364, 7.892, 8.001], [4.812, 2.655, 4.136], [6.304, 5.45, 3.68]], "O": [[0.295, 0.616, 8.25], [7.469, 9.629, 3.779], [2.021, 4.886, 8.37], [4.901, 4.611, 4.996], [8.928, 3.93, 1.097], [0.504, 0.278, 5.172], [9.426, 2.83, 6.348], [5.523, 7.19, 8.544], [8.462, 7.056, 10.565], [5.609, 4.789, 0.077], [1.825, 3.461, 5.838], [5.283, 10.738, 2.524], [2.505, 10.714, 10.195], [1.125, 7.802, 7.654], [9.677, 2.917, 9.322], [3.058, 7.342, 9.964], [10.754, 5.63, 10.05], [2.76, 8.683, 1.851], [10.187, 8.303, 5.164], [2.044, 0.627, 2.473], [8.531, 0.076, 6.059], [0.109, 3.126, 3.528], [4.871, 7.26, 3.352], [2.157, 6.319, 3.975], [6.843, 2.417, 8.483], [4.766, 4.033, 7.638], [3.62, 2.207, 0.472], [5.187, 9.442, 5.512], [5.76, 10.756, 9.37], [0.206, 8.475, 10.631], [10.748, 5.982, 2.395], [2.865, 9.748, 7.049], [0.745, 3.243, 0.732], [10.438, 5.775, 5.821], [7.754, 6.612, 2.806], [7.066, 1.671, 0.543], [6.973, 6.716, 5.536], [2.778, 5.287, 1.122], [2.5, 9.275, 4.485], [3.648, 6.653, 6.399], [8.738, 1.161, 3.129], [8.8, 7.934, 7.82], [5.745, 3.647, 2.522], [7.919, 9.625, 0.899], [5.62, 8.01, 0.699], [0.031, 9.39, 2.618], [3.617, 1.656, 8.015], [8.528, 0.276, 9.127], [10.412, 0.853, 0.439], [6.279, 1.831, 5.429], [3.585, 1.151, 5.015], [8.057, 4.302, 4.148], [7.39, 5.121, 8.016], [2.982, 3.332, 3.225]], "Zn": [[8.566, 9.785, 7.662], [10.386, 7.657, 8.974], [2.166, 0.338, 8.263], [6.427, 8.179, 4.413], [10.183, 6.854, 0.76], [4.159, 3.909, 1.256], [2.105, 8.9, 10.725], [7.524, 7.726, 1.356], [5.35, 2.184, 7.179], [8.479, 3.552, 7.894], [9.9, 2.236, 1.916], [9.859, 9.761, 0.86], [7.522, 6.829, 8.95], [10.257, 1.111, 6.599], [5.99, 4.098, 9.138], [2.991, 6.78, 2.241], [2.924, 4.778, 4.867], [2.856, 3.411, 7.593], [1.626, 1.458, 0.555], [4.779, 8.919, 2.184], [1.025, 5.893, 7.179], [4.897, 6.578, 10.369], [3.9, 0.977, 1.875], [3.526, 7.568, 4.754], [1.336, 4.341, 2.284], [0.997, 9.104, 6.121], [8.858, 6.973, 6.044], [6.661, 10.65, 5.296], [1.996, 5.589, 10.119], [0.269, 6.879, 4.121], [7.012, 3.538, 1.014], [9.052, 5.113, 2.72], [7.2, 0.285, 2.067], [6.402, 9.343, 10.382], [4.186, 1.018, 9.811], [10.681, 3.968, 5.325]]}}, "run_times": ["melt and quench on the learned potential PET-MAD-S 1.6 (with VASP's single points, to correct its pressure), 6 runs (100 to 102 atoms): 1,795 to 4,294 s each on 16 vCPUs (AMD EPYC, Intel Xeon).", "r²SCAN+rVV10 relaxation in VASP, 6 runs (100 to 102 atoms): 907 to 11,876 s each on 16 vCPUs (AMD EPYC, Intel Xeon).", "r²SCAN response to a field in VASP, 4 runs (100 to 102 atoms): 1,595 to 4,243 s each on 16 vCPUs (AMD EPYC, Intel Xeon).", "r²SCAN+rVV10 force constants in VASP, 4 runs (100 to 102 atoms): 2,148 to 3,508 s each on 16 vCPUs (AMD EPYC).", "r²SCAN+rVV10 elastic constants in VASP, 6 runs (100 to 102 atoms): 2,770 to 4,500 s each on 16 vCPUs (AMD EPYC, Intel Xeon).", "HSE06 levels in VASP, 4 runs (100 to 102 atoms): 201 to 492 s each on 16 vCPUs (AMD EPYC, Intel Xeon).", "r²SCAN optical spectrum in VASP, 4 runs (100 to 102 atoms): 1,570 to 3,569 s each on 16 vCPUs (AMD EPYC, Intel Xeon)."]}